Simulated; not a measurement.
{"formula": "YZrSb", "space_group": "I4/mmm", "property": "surface energy and work function", "of": {"face": "(1 1 0)", "termination": "half a plane of Zr, with YSb at 1.51 Å beneath it as cut"}, "method": {"name": "r²SCAN+rVV10 on a slab", "program": "dft", "known_error": "In our r²SCAN tests on four faces of Fe and Ni, work functions were 0.25 to 1.0 eV too low, and Fe's mean surface energy matched measurement; other magnets' are untested."}, "notes": ["Those differ slightly, which adds to the error of any difference between the runs, and can by itself fail a check.", "The slab was started in the crystal's magnetic order, and no other was tried at the face.", "The surface stress is rough: in our test on one face of a metal, it went from 0.8 to 1.9 N/m with the mesh and the thickness.", "The cut leaves half of one plane on each side, and a face that ends in a whole plane can have very different values.", "The slab is bare and stoichiometric. A learned potential (PET-OMat) chose its cut and starting positions, from which r²SCAN+rVV10 relaxed it. A reconstruction may have been missed, and no other thickness was tried.", "The values leave out spin–orbit coupling.", "The remaining notes are on the crystal's structure and ground state.", "A real form can lie above another if it is made at high pressure or temperature. DFT can also misrank two forms, as r²SCAN puts rutile above anatase, and hcp Co above bcc."], "caution": "Some of these results are doubtful; see the notes after them.", "structure": {"cell": {"a": 4.261, "c": 16.618}, "sites": [["Y", "4e", 0, 0, 0.177], ["Zr", "4c", 0, 0.5, 0], ["Sb", "4e", 0, 0, 0.3676]], "relaxed_in": "r²SCAN+rVV10", "starting_structure": "a calculated one from the Materials Project", "slab": {"atoms": 48, "thickness_A": 12.1, "surface_cell": {"a": 6.03, "b": 16.62, "gamma": 90.0}}}, "values": {"surface_energy_J_per_m2": 1.41, "work_function_eV": 3.49, "tensile_surface_stress_averaged_over_directions_N_per_m": 1.0, "outer_atoms_move_out_from_slab_middle_A": {"Zr": -0.21}}, "ground_state": {"method": "r²SCAN+rVV10", "program": "dft", "energy_above_hull_meV_per_atom": 14, "magnetic_order": "ferromagnetic", "kind_of_order_is_decided_in_this_method": false}, "notes_on_the_results": {"notes": ["The final run, on a finer mesh than the relaxation's, leaves forces of up to 0.10 eV/Å, so the moves are rough.", "The cut breaks 8.0 Y–Sb (3.10 Å), 8.0 Y–Zr (3.63 Å), 8.0 Zr–Sb (3.06 Å), 4.0 Y–Y (3.87 Å) and 4.0 Zr–Zr (3.01 Å) bonds per nm², for the two new faces together.", "Another cut of this face gives 1.4 J/m², as the mean of its two sides.", "The remaining notes are on the crystal's structure and ground state.", "The crystal lies 14 meV per atom above another structure of this formula, one from OQMD in space group P4/nmm.", "The magnetic order is undecided, since the lowest states are too close to rank with confidence. DFT often gives a metal weak moments that the real one lacks, so this one's may not be real."]}, "run_times": {"this_property": ["The learned potential PET-OMat, first guess at the structure, which DFT may not use (6 atoms): 8 s on 4 vCPUs (AMD EPYC).", "The learned potential PET-OMat, screening and relaxations of candidate slabs, 3 runs (at most 96 atoms): from 32 s (1 face) to 1.9 min (12 faces) on 16 vCPUs (AMD EPYC), summing to 3.4 min.", "r²SCAN+rVV10 relaxation in a fixed cell, 3 runs (spin-polarised, cell with vacuum): from 31 s (12 atoms, 81 k-points, 4 steps) to 2.4 min (24 atoms, 36 k-points, 5 steps) on 16 vCPUs (AMD EPYC), summing to 3.5 min.", "r²SCAN+rVV10 single point, 11 runs (spin-polarised): from 39 s (12 atoms, 169 k-points, cell with vacuum) to 8.8 min (48 atoms, 36 k-points, cell with vacuum) on 16 vCPUs, summing to 37 min.", "r²SCAN+rVV10 single point (6 atoms, 1,352 k-points): 38 s on 4 vCPUs (AMD EPYC).", "r²SCAN+rVV10 relaxation in a fixed cell, 2 runs (spin-polarised, cell with vacuum): 15 min (18 atoms, 45 k-points, 7 steps) and 41 min (48 atoms, 18 k-points, 5 steps) on 16 vCPUs (AMD EPYC).", "r²SCAN+rVV10 relaxation in a fixed cell, 2 runs (36 atoms, 27 k-points, spin-polarised, cell with vacuum): 65 min (6 steps) and 1.8 h (7 steps) on 32 vCPUs (AMD EPYC).", "r²SCAN+rVV10 relaxation in a fixed cell, with its SCF unconverged, 2 runs (36 atoms, 27 k-points, spin-polarised, cell with vacuum): 18 min and 51 min (1 step) on 16 vCPUs (AMD EPYC).", "Together these used 137 vCPU-hours.", "These runs were for 6 cuts of its faces together."]}}